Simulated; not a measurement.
{"formula": "MgRuB", "space_group": "Cmcm", "property": "relaxed structure and formation energy", "method": {"name": "r²SCAN", "program": "dft", "known_error": "On alloys and other crystals with few anions or none in our tests, it missed measured formation enthalpies by 0.05 eV per atom and volumes by 1.5% on average. Its competing phases and elements may have used any of our builds. Put on one zero, their energies agreed within 0.13 meV per atom in nine of ten, but about one magnetic run in fifty ended in another state."}, "notes": ["A learned potential took the relaxation's first steps, and DFT finished it. No distortion of lower symmetry was looked for, except any that an order of spins or orbitals brings, so the crystal may be unstable against one.", "The hull is built from a list of measured and predicted phases of these elements, in the same method. Most of those were relaxed by a learned potential and then loosely by DFT, which in a few left the potential's cell as it was.", "In our tests the cohesive energies of 22 transition metals missed by 0.4 eV per atom on average, and a compound carries its elements' errors in proportion.", "The states at the Fermi level are averaged over about 0.1 eV.", "The formation energy is relative to hcp Mg, hcp Ru and α-rhombohedral B."], "values": {"formation_energy_eV_per_atom": -0.249, "energy_above_hull_meV_per_atom": 54, "cohesive_energy_eV_per_atom": 4.98, "band_gap_eV": 0.0, "states_at_fermi_level_per_eV_per_atom": 0.31, "unenhanced_sommerfeld_coefficient_mJ_per_K2_per_mol_of_atoms": 0.72, "density_g_per_cm3": 5.84, "volume_Å3_per_atom": 12.91, "magnetic_order": "none", "dimensions_of_bonding": 3, "is_polar": false, "nearest_neighbours_Å": {"Ru–B": 2.12, "Mg–B": 2.46}, "neighbours": {"Mg": "3 B (1 at 2.46 and 2 at 2.55 Å), 6 Ru (4 at 2.86 and 2 at 2.93 Å) and 2 Mg at 2.99 Å", "Ru": "4 B at 2.12 Å, 6 Mg (4 at 2.86 and 2 at 2.93 Å) and 4 Ru (2 at 2.86 and 2 at 2.99 Å)", "B": "4 Ru at 2.12 Å and 3 Mg (1 at 2.46 and 2 at 2.55 Å)"}, "lowest_mixture_of_other_formulas": [{"formula": "Mg2Ru5B4", "space_group": "Pbam", "share_of_atoms": 0.705, "formation_energy_eV_per_atom": -0.385, "structure_is_from": "the Materials Project"}, {"formula": "Mg", "share_of_atoms": 0.179}, {"formula": "Mg2RuB6", "space_group": "Pbam", "share_of_atoms": 0.115, "formation_energy_eV_per_atom": -0.272, "structure_is_from": "OQMD"}], "energy_above_that_mixture_meV_per_atom": 54}, "structure": {"cell": {"a": 2.988, "b": 9.057, "c": 5.725}, "sites": [["Mg", "4c", 0, 0.2819, 0.25], ["Ru", "4a", 0, 0, 0], ["B", "4c", 0, 0.5534, 0.25]], "relaxed_in": "r²SCAN", "before_relaxation": {"source": "a calculated one from the Alexandria database", "space_group": "Cmcm", "cell": {"a": 3.006, "b": 9.103, "c": 5.758}, "sites": [["Mg", "4c", 0, 0.2814, 0.25], ["Ru", "4a", 0, 0, 0], ["B", "4c", 0, 0.5534, 0.25]]}}, "notes_on_the_results": {"notes": ["Another structure of this formula, one from Alexandria in space group Fddd, lies 31 meV per atom below the crystal. That structure has a formation energy of −0.280 eV per atom and 13.0 Å³ per atom, and is listed with 12 atoms in its primitive cell. On its own mesh of k-points, that structure's gap is zero in r²SCAN.", "No lower state came from starting with parallel spins."]}, "run_times": {"relaxation_and_ground_state": ["The learned potential PET-MAD, first guess at the structure, which DFT may not use (6 atoms): 11 s on 4 vCPUs (AMD EPYC).", "r²SCAN single point, 5 runs (6 atoms): from 7 s (384 k-points, light settings) to 13 s (1,152 k-points) on 4 vCPUs, summing to 48 s.", "r²SCAN relaxation (6 atoms, 540 k-points, 7 steps): 17 s on 4 vCPUs (AMD EPYC).", "r²SCAN single point with band energies (6 atoms, 540 k-points, bands at 468 k-points): 7 s on 16 vCPUs (AMD EPYC).", "Together these used 6.9 vCPU-minutes."]}}